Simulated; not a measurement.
{"formula": "Li7Nb8O24", "space_group": "P1", "property": "surface energy and band edges", "of": {"face": "(0 1 1)", "terminations": ["O, with 2 O at 0.75 Å beneath it as cut", "Li4O5, with O at 0.29 Å beneath it as cut"]}, "method": {"name": "r²SCAN on a slab, with HSE06 for the band edges that are marked so", "program": "dft"}, "notes": ["The cut parts a slightly buckled plane of atoms, and a face that ends in the whole plane can have very different values.", "The cut breaks 9.7 Nb–O (1.87 to 2.24 Å) and 8.9 Li–O (2.03 to 2.43 Å) bonds per nm², for the two new faces together.", "The slab's two sides differ, so its energy and stress are their means, and any pair of numbers is in the order of the terminations.", "The slab is bare and stoichiometric. A learned potential (PET-OMat) chose its cut and starting positions, from which r²SCAN relaxed it, with its middle held.", "The remaining notes are on the crystal's structure and ground state.", "Where the moments lie on non-metals, the gap in r²SCAN can be far narrower than a hybrid functional's.", "r²SCAN can choose the wrong magnetic order, or give one to a crystal that really has none."], "caution": "Some of these results are doubtful; see the notes after them.", "structure": {"cell": {"a": 7.524, "b": 9.14, "c": 13.611, "alpha": 90.1, "beta": 75.2, "gamma": 70.89}, "sites": [["Li", "1a", 0, 0, 0], ["Li", "1a", -0.0001, 0.5015, 0.4993], ["Li", "1a", 0.1276, 0.1263, 0.6286], ["Li", "1a", 0.1251, 0.6292, 0.1229], ["Li", "1a", 0.2466, 0.2593, 0.2531], ["Li", "1a", 0.2623, 0.7518, 0.7479], ["Li", "1a", 0.3673, 0.8811, 0.377], ["Li", "1a", 0.3796, 0.3793, 0.8738], ["Li", "1a", 0.4938, 0.0098, -0.0038], ["Li", "1a", 0.4925, 0.5184, 0.502], ["Li", "1a", 0.6269, 0.6227, 0.124], ["Li", "1a", 0.6116, 0.1341, 0.6318], ["Li", "1a", 0.8818, 0.3743, 0.876], ["Li", "1a", 0.8867, 0.878, 0.3785], ["Nb", "1a", 0.0046, 0.8464, 0.5741], ["Nb", "1a", 0.0076, 0.3505, 0.0737], ["Nb", "1a", 0.1353, 0.9804, 0.1966], ["Nb", "1a", 0.1344, 0.4837, 0.6989], ["Nb", "1a", 0.259, 0.1044, 0.821], ["Nb", "1a", 0.2602, 0.6051, 0.3203], ["Nb", "1a", 0.3752, 0.7324, 0.9485], ["Nb", "1a", 0.3729, 0.2353, 0.4558], ["Nb", "1a", 0.5065, 0.3577, 0.0699], ["Nb", "1a", 0.5077, 0.8552, 0.5717], ["Nb", "1a", 0.6429, 0.483, 0.696], ["Nb", "1a", 0.6274, 1.0112, 0.2071], ["Nb", "1a", 0.7582, 0.11, 0.8199], ["Nb", "1a", 0.7558, 0.6201, 0.3174], ["Nb", "1a", 0.8678, 0.2491, 0.4304], ["Nb", "1a", 0.8848, 0.7272, 0.9382], ["O", "1a", 0.0105, 0.6486, 0.6039], ["O", "1a", 0.0363, 0.6748, 0.803], ["O", "1a", 0.0537, 0.205, 0.964], ["O", "1a", 0.0765, 0.2206, 0.1721], ["O", "1a", 0.0816, 0.7471, 0.9988], ["O", "1a", 0.1122, 0.2757, 0.4042], ["O", "1a", 0.1294, 0.7828, 0.2337], ["O", "1a", 0.1414, 0.8034, 0.4328], ["O", "1a", 0.1777, 0.3294, 0.5881], ["O", "1a", 0.1963, 0.3448, 0.7964], ["O", "1a", 0.21, 0.8648, 0.6231], ["O", "1a", 0.2409, 0.3986, 0.0294], ["O", "1a", 0.2554, 0.908, 0.8588], ["O", "1a", 0.2667, 0.9303, 0.0576], ["O", "1a", 0.3027, 0.4547, 0.2145], ["O", "1a", 0.3154, 0.4721, 0.4226], ["O", "1a", 0.341, 0.9889, 0.2471], ["O", "1a", 0.3703, 0.5186, 0.6524], ["O", "1a", 0.3719, 0.0359, 0.4841], ["O", "1a", 0.3926, 0.0515, 0.6811], ["O", "1a", 0.4313, 0.5867, 0.839], ["O", "1a", 0.4313, 0.5964, 0.0491], ["O", "1a", 0.4641, 0.1166, 0.8719], ["O", "1a", 0.4914, 0.6517, 0.278], ["O", "1a", 0.5069, 0.1804, 0.3102], ["O", "1a", 0.5089, 0.1541, 0.1071], ["O", "1a", 0.5478, 0.7137, 0.4604], ["O", "1a", 0.5578, 0.7164, 0.6678], ["O", "1a", 0.5904, 0.2369, 0.4998], ["O", "1a", 0.6092, 0.7824, 0.9245], ["O", "1a", 0.622, 0.29, 0.7359], ["O", "1a", 0.6432, 0.3025, 0.931], ["O", "1a", 0.6873, 0.8239, 0.0937], ["O", "1a", 0.694, 0.8507, 0.2954], ["O", "1a", 0.7117, 0.3768, 0.1145], ["O", "1a", 0.7428, 0.8983, 0.5288], ["O", "1a", 0.7448, 0.4207, 0.3631], ["O", "1a", 0.7743, 0.4232, 0.5575], ["O", "1a", 0.8056, 0.9805, 0.7012], ["O", "1a", 0.8178, 0.9716, 0.9174], ["O", "1a", 0.8447, 0.4831, 0.7504], ["O", "1a", 0.8727, 0.0206, 0.1511], ["O", "1a", 0.8875, 0.5331, 0.9783], ["O", "1a", 0.8936, 0.5542, 0.1806], ["O", "1a", 0.9303, 0.0772, 0.3394], ["O", "1a", 0.9586, 0.098, 0.5412], ["O", "1a", 0.961, 0.6185, 0.3721], ["O", "1a", 0.9943, 0.1523, 0.7807]], "relaxed_in": "r²SCAN", "starting_structure": "a calculated one from the Materials Project", "slab": {"atoms": 234, "thickness_A": 20.7, "surface_cell": {"a": 7.52, "b": 16.41, "gamma": 91.7}}}, "values": {"mean_surface_energy_J_per_m2": null, "ionisation_energy_eV": null, "electron_affinity_eV": null}, "ground_state": {"method": "r²SCAN", "program": "dft", "energy_above_hull_meV_per_atom": 41, "magnetic_order": "ferromagnetic", "kind_of_order_is_decided_in_this_method": false}, "notes_on_the_results": {"notes": ["The slab, or the cell that it's set against, may not have kept the crystal's state of spins and orbitals, since the slab has under a quarter of that cell's gap. So its figures are unreliable, and none is given as a value.", "The remaining notes are on the crystal's structure and ground state.", "The magnetic order is undecided, since the lowest states are too close to rank with confidence."], "on_the_method": {"known_error": "None applies, since it gives no value."}}, "run_times": {"this_property": ["The learned potential PET-OMat, first guess at the structure, which DFT may not use (78 atoms): 40 s on 4 vCPUs (AMD EPYC).", "The learned potential PET-OMat, screening and relaxations of candidate slabs, 9 runs: from 9 s (at most 96 atoms) to 25 min (at most 200 atoms, 12 faces) on 16 vCPUs, summing to 59 min.", "r²SCAN single point, 23 runs (spin-polarised): from 41 s (78 atoms, 6 k-points, cell with vacuum) to 15 min (234 atoms, 6 k-points, cell with vacuum) on 16 vCPUs, summing to 2.3 h.", "r²SCAN single point, 16 runs (spin-polarised): from 6.0 min (78 atoms, 256 k-points) to 71 min (234 atoms, 32 k-points, cell with vacuum) on 32 vCPUs, summing to 8.0 h.", "r²SCAN relaxation in a fixed cell, 7 runs (spin-polarised, cell with vacuum): from 2.3 min (78 atoms, 6 k-points, 11 steps) to 45 min (234 atoms, 6 k-points, 34 steps) on 16 vCPUs, summing to 97 min.", "r²SCAN relaxation in a fixed cell (234 atoms, 15 k-points, spin-polarised, cell with vacuum, 26 steps): 81 min on 32 vCPUs (Intel Xeon).", "r²SCAN single point with band energies, 2 runs (spin-polarised): 41 s (78 atoms, 12 k-points, bands at 1 k-point) and 9.4 min (156 atoms, 16 k-points, bands at 17 k-points, cell with vacuum) on 16 vCPUs (AMD EPYC).", "r²SCAN single point with band energies (156 atoms, 48 k-points, bands at 17 k-points, spin-polarised, cell with vacuum): 22 min on 32 vCPUs (Intel Xeon).", "HSE06 single point with band energies (78 atoms, 6 k-points, bands at 1 k-point, spin-polarised): 1.8 min on 32 vCPUs (AMD EPYC).", "HSE06 single point, 2 runs (78 atoms, spin-polarised, cell with vacuum): 6.8 min (9 k-points) and 13 min (6 k-points) on 16 vCPUs.", "HSE06 single point (156 atoms, 6 k-points, spin-polarised, cell with vacuum): 38 min on 32 vCPUs (Intel Xeon).", "Together these used 420 vCPU-hours.", "These runs were for 9 cuts of its faces together."]}}